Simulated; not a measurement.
{"formula": "ScMgAu6", "space_group": "C2/m", "property": "Mössbauer parameters", "of": {"nucleus": "197Au"}, "method": {"name": "r²SCAN", "program": "dft", "known_error": "Those of linear gold(I) were 11 to 38% too small, and those of square-planar gold(III) up to 1.9 mm/s off, most of all where the measured one is near zero."}, "notes": ["Spin–orbit coupling is left out, which can move the gradients at and beside Au. In our tests it moved some heavy elements' by next to nothing, and Bi's in Bi₂Se₃ by over half."], "caution": "Some of these results are doubtful; see the notes after them.", "values": {"sites": {"Au1": {"isomer_shift_mm_per_s": null, "quadrupole_splitting_mm_per_s": 0.16, "Vzz_1e21_V_per_m2": 1.54, "asymmetry": 0.09, "Vzz_axis": "along its bonds to Au and Sc"}, "Au2": {"isomer_shift_mm_per_s": null, "quadrupole_splitting_mm_per_s": -0.28, "Vzz_1e21_V_per_m2": -2.57, "asymmetry": 0.33, "Vzz_axis": "at 71° to its shortest bond (to Sc)"}, "Au3": {"isomer_shift_mm_per_s": null, "quadrupole_splitting_mm_per_s": -1.15, "Vzz_1e21_V_per_m2": -10.7, "asymmetry": 0.24, "Vzz_axis": "at 45° to its shortest bond (to Au)"}}}, "structure": {"cell": {"a": 9.19, "b": 4.138, "c": 8.312, "beta": 116.81}, "sites": [["Sc", "2a", 0, 0, 0], ["Mg", "2c", 0, 0, 0.5], ["Au", "4i", 0.2487, 0, 0.3752], ["Au", "4i", 0.2515, 0, 0.8754], ["Au", "4i", 0.4999, 0, 0.748]], "relaxed_in": "r²SCAN", "starting_structure": "a calculated one from the Alexandria database"}, "ground_state": {"method": "r²SCAN", "program": "dft", "energy_above_hull_meV_per_atom": 25, "magnetic_order": "none"}, "notes_on_the_results": {"notes": ["The parameters are for atoms at rest. Velocities are for the γ ray of 77.3 keV. The splitting has the sign of eQVzz, for the ground level's tabulated quadrupole moment Q of +547 mb (Stone, IAEA, INDC(NDS)-0833, 2021). A site's number counts its element's sites in the structure's order.", "At Au1 the isomer shift comes out as +1.64 mm/s.", "At Au1, a coarser mesh of k-points changes the quadrupole splitting by 0.01 mm/s.", "At Au2 the isomer shift comes out as +2.24 mm/s.", "At Au3 the isomer shift comes out as +1.75 mm/s.", "By Löwdin's projections in the DFT code, Au1's d orbitals hold 9.76 electrons, and dxy + dx²−y² − (dxz + dyz)/2 − dz² is +0.03, with z along the axis of Vzz; Au2's d orbitals hold 9.70 electrons, and dxy + dx²−y² − (dxz + dyz)/2 − dz² is −0.03, with z along the axis of Vzz; Au3's d orbitals hold 9.74 electrons, and dxy + dx²−y² − (dxz + dyz)/2 − dz² is −0.01, with z along the axis of Vzz. These counts move charge from anions to cations, so they compare only between sites with like neighbours, and to about 0.03 electron. A positive imbalance makes Vzz more positive, but uneven p orbitals, which aren't counted, often outweigh it.", "The isomer shift is against a source in Pt, from the density at the nucleus by a straight line that is fitted to the measured shifts of 12 sites. It misses those by nearly a fifth of their range, so the shift isn't given as a value."]}, "run_times": {"this_property": ["r²SCAN single point with electric field gradients (8 atoms, 3,136 k-points): 2.4 min on 16 vCPUs (Intel Xeon).", "r²SCAN single point with electric field gradients on a coarser k-mesh as a check (8 atoms, 1,512 k-points): 3.0 min on 4 vCPUs (Intel Xeon).", "r²SCAN single point (8 atoms, 576 k-points): 17 s on 16 vCPUs (AMD EPYC).", "Together these used 54 vCPU-minutes."]}}